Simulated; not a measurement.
{"title": "The binding of Cu–N pairs in Rh", "host": {"structure": "face-centred cubic", "space_group": "Fm-3m (225)", "sites_in_the_supercell": 108, "its_shortest_side_Å": 11.4}, "method": "Plane-wave PAW DFT in VASP 6.6.1, at 0 K and with no zero-point energy, in one periodic supercell of the ideal crystal. The learned potential PET-MAD proposed starts, and r²SCAN relaxed them. PBEsol and RPBE are single points on those structures, scaled to each one's own volume, and might themselves prefer others. All three share r²SCAN's corrections for a denser k-mesh and for elastic images. Relaxations were at a fixed lattice, at 420 eV on a 2×2×2 shifted mesh. The pairs' began shaken, and any symmetry that they nearly ended with was then made exact. The guests' values are from final single points at 500 eV, on a 4×4×4 shifted mesh, with Gaussian smearing of 0.2 eV extrapolated to none. The denser mesh is 6×6×6 shifted, with r²SCAN's density held, so VASP warns of its stress and forces, which aren't used. The potential relaxed 33 placings of the pair, and r²SCAN 3 of those: the nearest few, and the potential's lowest. So a lower form, or a bound one further apart, can have been missed. Sites are compared without the correction for images, with a replaced atom going to the bulk. No run with a guest had spin.", "definitions": "A binding energy is the total energy of the two lone guests' cells, less that of the pair's cell and the perfect one, so it's positive where they attract. It's corrected for each cell's elastic energy with its periodic images, by point dipoles in an anisotropic continuum, from r²SCAN's stresses and stiffness in all three methods. Each guest is on the site that r²SCAN found lowest for it alone, of those listed as tried, and may shift in a pair. Only the lowest place of each sort is given, and another, such as a second kind of void, can lie within 0.03 eV. The host lacks only the atoms that the guests replace. No further vacancy, antisite or third guest takes part, and nothing precipitates, though any of those may lie far lower. Spins are collinear, with no spin–orbit coupling. A relaxation volume is that by which the free crystal would swell, and a moment is that in the atom's own sphere. A guest's neighbours are the host's atoms up to 0.35 Å beyond its nearest. A lone guest's offset of under 0.1 Å from its site may only be left from a shaken start.", "lab_check": "Pairs of a substitutional and an interstitial guest missed our mark against measurements. For O with Ti, V and Ta in Nb, r²SCAN binds too weakly by 0.19, 0.14 and 0.24 eV (27, 25 and 80%), so its mean error is 37% of their mean binding, where the mark was 30%. The signs and the order are right. Those measurements (Lauf and Altstetter, Acta Metall. 27, 1979) rest on a model of trapping in alloys of a few per cent. No other host, and no interstitial but O, was checked.", "known_errors": "The cell's size is probably the largest error. Going from 108 to 256 atoms moved r²SCAN's binding energy of the closest pair by 0.004 eV (2%) for Al–Al in Cu and 0.005 (10%) for Cu–Cu in Al, but by 0.08 (48%) for Ti–O in Al, whose greatest fell by 0.06 (60%). So one of under about 0.1 eV may be the cell's, even where the methods agree. Relaxing at the coarser settings can leave 0.02 eV, which is 20% of a weak binding of 0.1 eV. In five cases, denser meshes moved r²SCAN's by up to 0.024 eV (at most 14% of a case's largest), and the other two methods', with the shared correction, by up to 0.04 (at most 42%). In two, a higher cutoff with harder datasets moved them by up to 0.008 eV (5%). Those tests moved a lone guest's relaxation volume by up to 1.3 Å³ (20%). A harder search with the same potential, from another seed, found no lower pair in 6 of 6 cases. All these tests were in Al or Cu, but for one of the self-consistent mesh in Mo. Halving the smearing moves a binding energy by 0.005 eV on average (5% of a weak one), and by up to 0.025. No second code has repeated these values.", "host's_volume_per_atom_Å³": {"r²SCAN": 13.77, "PBEsol": 13.5, "RPBE": 14.31}, "lone_guests_in_r²SCAN": {"Cu": {"site": "in place of Rh", "neighbours_Å": "12 Rh at 2.68", "off_its_site_Å": 0.0, "Bader_charge": 0.23, "relaxation_volume_Å³": -1.6, "principal_elastic_dipoles_eV": [-2.8, -2.8, -2.8]}, "N": {"site": "between the sites", "other_sites_tried_eV_above_it": {"off-centre in a vacancy of Rh": 0.92}, "neighbours_Å": "6 Rh at 2.01", "Bader_charge": -0.88, "relaxation_volume_Å³": 8.7, "principal_elastic_dipoles_eV": [15.2, 15.2, 15.2]}}, "pairs": [{"distance_Å": 2.03, "binding_energy_eV": {"r²SCAN": 0.174, "PBEsol": 0.149, "RPBE": 0.126}, "of_which_the_corrections_eV": {"for_images": -0.009, "to_the_densest_mesh": 0.011}, "r²SCAN": {"shared_neighbours": 4, "change_in_relaxation_volume_Å³": -0.4, "host's_largest_move_Å": 0.09, "Cu": {"neighbours_Å": "4 Rh at 2.63, 4 Rh at 2.72, 4 Rh at 2.82", "off_its_site_Å": 0.1, "Bader_charge": 0.36}, "N": {"neighbours_Å": "1 Rh at 1.97, 4 Rh at 2.00", "Bader_charge": -0.91}}}, {"distance_Å": 3.32, "binding_energy_eV": {"r²SCAN": 0.176, "PBEsol": 0.18, "RPBE": 0.167}, "of_which_the_corrections_eV": {"for_images": -0.008, "to_the_densest_mesh": 0.01}, "r²SCAN": {"shared_neighbours": 3, "change_in_relaxation_volume_Å³": -0.1, "host's_largest_move_Å": 0.1, "Cu": {"neighbours_Å": "3 Rh at 2.66, 9 Rh at 2.70", "off_its_site_Å": 0.04, "Bader_charge": 0.23}, "N": {"neighbours_Å": "3 Rh at 2.00, 3 Rh at 2.01", "Bader_charge": -0.88}}}, {"distance_Å": 4.26, "binding_energy_eV": {"r²SCAN": 0.046, "PBEsol": 0.035, "RPBE": 0.03}, "of_which_the_corrections_eV": {"for_images": -0.008, "to_the_densest_mesh": 0.006}, "r²SCAN": {"shared_neighbours": 1, "change_in_relaxation_volume_Å³": -0.2, "host's_largest_move_Å": 0.13, "Cu": {"neighbours_Å": "1 Rh at 2.62, 1 Rh at 2.65, 2 Rh at 2.67, 4 Rh at 2.68, 2 Rh at 2.70, 2 Rh at 2.71", "off_its_site_Å": 0.03, "Bader_charge": 0.23}, "N": {"neighbours_Å": "3 Rh at 2.00, 2 Rh at 2.01, 1 Rh at 2.02", "Bader_charge": -0.88}}}], "greatest_binding_energy_of_these_eV": {"r²SCAN": 0.176, "PBEsol": 0.18, "RPBE": 0.167}, "the_methods'_agreement": {"the_closest_form": "attracts in r²SCAN, PBEsol and RPBE", "each_method's_lowest_form": "attracts in r²SCAN, PBEsol and RPBE", "methods_that_prefer_another_form_than_r²SCAN's_by_over_0.02_eV": "none"}, "pairing_constant": {"about": "The number of pairs over the product of the lone guests' numbers, all three counted per host atom, in a dilute solution at equilibrium. It's summed over the listed forms that bind, each by its number of orientations, and has no vibrational or magnetic entropy, so it's good only to an order of magnitude at best. It's less sure where a lone guest rattles on its site, as F does in Cu, whose 24 orientations could as well count as one. The guests may not move fast enough to reach it.", "log10_at_100_°C": {"r²SCAN": 3.5, "PBEsol": 3.5, "RPBE": 3.3}, "log10_at_400_°C": {"r²SCAN": 2.5, "PBEsol": 2.5, "RPBE": 2.4}}, "atoms_near_r²SCAN's_lowest_pair_Å": "Cu 0.00 0.00 0.00; N -1.92 -1.92 1.92; Rh -1.91 0.08 1.91; Rh -1.91 -1.91 -0.08; Rh 0.08 -1.91 1.91; Rh -1.92 -3.93 1.92; Rh -3.93 -1.92 1.92; Rh -1.92 -1.92 3.93; Rh 1.88 1.88 0.02; Rh -0.02 1.88 -1.88; Rh 1.88 -0.02 -1.88; Rh -1.92 1.89 0.01; Rh -0.01 1.89 1.92; Rh 1.89 -0.01 1.92; Rh -1.92 -0.01 -1.89; Rh 1.89 -1.92 0.01; Rh -0.01 -1.92 -1.89; Rh -3.85 0.01 -0.01; Rh 0.01 0.01 3.85; Rh 0.01 -3.85 -0.01; Rh -3.86 0.01 3.86; Rh -3.86 -3.86 -0.01; Rh 0.01 -3.86 3.86; Rh -3.86 -3.86 3.86", "run_times": ["a reference's energy against its size, by r²SCAN in VASP (1 atoms): 79 s on 32 vCPUs (AMD EPYC).", "a reference's energy against its size, by PBEsol in VASP (1 atoms): 105 s on 32 vCPUs (AMD EPYC).", "a reference's energy against its size, by RPBE in VASP (1 atoms): 43 s on 32 vCPUs (AMD EPYC).", "a relaxation by r²SCAN at the quick settings, in VASP, 10 runs (108 to 109 atoms): 1,433 to 4,706 s each on 32 vCPUs (AMD EPYC, Intel Xeon).", "the strained host, for its stiffness, by r²SCAN in VASP, 6 runs (1 atoms): 308 to 544 s each on 32 vCPUs (AMD EPYC, Intel Xeon).", "tests of the perfect cell for a distortion and a moment, by r²SCAN in VASP (108 atoms): 8,045 s on 32 vCPUs (AMD EPYC).", "a single point by r²SCAN at the final settings, and on a denser mesh with its density held, in VASP, 7 runs (108 to 109 atoms): 3,075 to 15,587 s each on 32 vCPUs (AMD EPYC, Intel Xeon).", "a search with the learned potential PET-MAD, 6 runs: 46 to 98 s each on 8 vCPUs (AMD EPYC, Intel Xeon).", "a single point by PBEsol at the final settings, in VASP, 6 runs (108 to 109 atoms): 433 to 4,958 s each on 32 vCPUs (AMD EPYC, Intel Xeon).", "a single point by RPBE at the final settings, in VASP, 6 runs (108 to 109 atoms): 757 to 3,426 s each on 32 vCPUs (AMD EPYC, Intel Xeon)."]}